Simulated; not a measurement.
{"formula": "Co6OF11", "space_group": "Amm2", "property": "relaxed structure and formation energy", "method": {"name": "r²SCAN+U (U = 2.3 eV on Co)", "program": "dft", "known_error": "On oxides and halides with a U in our tests, it missed measured formation enthalpies by 0.03 eV per atom and volumes by 1% on average. Its competing phases and elements may have used any of our builds. Put on one zero, their energies agreed within 0.13 meV per atom in nine of ten, but about one magnetic run in fifty ended in another state."}, "notes": ["A learned potential took the relaxation's first steps, and DFT finished it. No distortion of lower symmetry was looked for, except any that an order of spins or orbitals brings, so the crystal may be unstable against one.", "The hull is built from a list of measured and predicted phases of these elements, in the same method. Most of those were relaxed by a learned potential and then loosely by DFT, which in a few left the potential's cell as it was.", "The energies of the metals with a U, and of O₂, F₂ and Cl₂, each have a shift that is fitted to measured formation enthalpies.", "In our tests on fluorides of Cr and Co, the method favoured the metal's higher valence by about 0.2 eV per metal atom, which bears on the energy above the hull.", "A label such as Co1 counts that element's sites, in the structure's order.", "The formation energy is relative to Co's fitted energy, O₂'s fitted energy and F₂'s fitted energy.", "The relaxed crystal is itself among the listed phases, one from the Materials Project.", "In our tests on five chlorides and bromides, the gap in r²SCAN with a U was up to 1.5 eV too narrow. We have tested no fluoride, whose gap may be several eV too narrow.", "r²SCAN+U can choose the wrong magnetic order, or give one to a crystal that really has none."], "caution": "Some of these results are doubtful; see the notes after them.", "structure": {"cell": {"a": 3.162, "b": 6.656, "c": 19.608}, "sites": [["Co", "2a", 0, 0, 0], ["Co", "2a", 0, 0, 0.3223], ["Co", "2a", 0, 0, 0.6607], ["Co", "2b", 0.5, 0, 0.151], ["Co", "2b", 0.5, 0, 0.491], ["Co", "2b", 0.5, 0, 0.8297], ["O", "2a", 0, 0, 0.0882], ["F", "2a", 0, 0, 0.2206], ["F", "2a", 0, 0, 0.4255], ["F", "2a", 0, 0, 0.5569], ["F", "2a", 0, 0, 0.764], ["F", "2a", 0, 0, 0.8979], ["F", "4e", 0.5, 0.195, 0.6601], ["F", "4e", 0.5, 0.1944, 0.9885], ["F", "4e", 0.5, 0.1973, 0.3258]], "relaxed_in": "r²SCAN+U (U = 2.3 eV on Co)", "before_relaxation": {"source": "a calculated one from the Materials Project", "space_group": "Amm2", "cell": {"a": 3.206, "b": 6.759, "c": 19.888}, "sites": [["Co", "2a", 0, 0, 0], ["Co", "2a", 0, 0, 0.3221], ["Co", "2a", 0, 0, 0.6601], ["Co", "2b", 0.5, 0, 0.1504], ["Co", "2b", 0.5, 0, 0.4908], ["Co", "2b", 0.5, 0, 0.8285], ["O", "2a", 0, 0, 0.0891], ["F", "2a", 0, 0, 0.2209], ["F", "2a", 0, 0, 0.4255], ["F", "2a", 0, 0, 0.5565], ["F", "2a", 0, 0, 0.7629], ["F", "2a", 0, 0, 0.8969], ["F", "4e", 0.5, 0.1945, 0.6592], ["F", "4e", 0.5, 0.1948, 0.9901], ["F", "4e", 0.5, 0.198, 0.3253]]}}, "values": {"formation_energy_eV_per_atom": -2.228, "energy_above_hull_meV_per_atom": 23, "band_gap_eV": 1.04, "density_g_per_cm3": 4.66, "volume_Å3_per_atom": 11.47, "magnetic_order": "ferrimagnetic", "kind_of_order_is_decided_in_this_method": true, "net_moment_μB_per_formula_unit": 1.0, "dimensions_of_bonding": 3, "is_polar": true, "nearest_neighbours_Å": {"Co–O": 1.73, "Co–F": 1.99}, "neighbours": {"Co1": "1 O at 1.73 Å and 5 F (1 at 2.00 and 4 at 2.06 Å) [CoOF₅ octahedron, uneven bonds, angles 78 to 101°]", "Co2, Co3, Co5 and Co6": "6 F at 1.99 to 2.07 Å [CoF₆ octahedron, angles 78 to 102°]", "Co4": "2 O at 2.00 Å and 4 F (2 at 2.04 and 2 at 2.09 Å) [CoO₂F₄ octahedron, angles 79 to 104°]", "O": "3 Co (1 at 1.73 and 2 at 2.00 Å)", "F1, F2, F3, F4, F5, F6, F7 and F8": "3 Co at 1.99 to 2.09 Å"}, "shortest_distances_of_other_pairs_Å": {"Co–Co": 3.16}, "lowest_mixture_of_other_formulas": [{"formula": "CoF2", "space_group": "P4_2/mnm", "share_of_atoms": 0.917, "formation_energy_eV_per_atom": -2.363, "structure_is_from": "the Materials Project"}, {"formula": "Co3O4", "space_group": "Fd-3m", "share_of_atoms": 0.065, "formation_energy_eV_per_atom": -1.309, "structure_is_from": "the Materials Project"}, {"formula": "O2", "share_of_atoms": 0.018}], "energy_above_that_mixture_meV_per_atom": 23}, "notes_on_the_results": {"notes": ["Through its 1 O and 5 F, Co1 shares edges with 2 Co, and corners with 8 Co (Co–O/F–Co 128 to 130°). Through their 6 F, Co2, Co3, Co5 and Co6 each share edges with 2 Co, and corners with 8 Co (Co–F–Co 129 to 131°). Through its 2 O and 4 F, Co4 shares edges with 2 Co, and corners with 8 Co (Co–O/F–Co 128 to 131°).", "Another structure of this formula, one from the Materials Project in space group C2, is level with the crystal, and has nearly the same volume.", "Occupations of the d shells' natural orbitals, out of 1 for each spin, with U = 2.3 eV on Co: Co1, majority 1.00 × 4, 0.99 and minority 1.00, 0.33, 0.30, 0.26, 0.10; Co2, majority 1.00 × 4, 0.99 and minority 1.00 × 2, 0.09, 0.08, 0.03; Co3, majority 1.00 × 5 and minority 1.00 × 2, 0.09, 0.08, 0.03; Co4, majority 1.00, 0.99 × 2, 0.98, 0.95 and minority 1.00 × 2, 0.12, 0.10, 0.04. Other sites are left out.", "The electrons with a U may settle in several states, and this is the lowest that a search found in this cell.", "Whether the band gap is direct is left open, since the calculated cell is nearly 3 copies of a smaller one, whose bands it folds together."]}, "run_times": {"relaxation_and_ground_state": ["The learned potential PET-OMat, first guess at the structure, which DFT may not use (18 atoms): 11 s on 4 vCPUs (AMD EPYC).", "r²SCAN+U single point, 29 runs (18 atoms): from 18 s (60 k-points, light settings) to 61 s (48 k-points, spin-polarised) on 4 vCPUs (Intel Xeon), summing to 20 min.", "r²SCAN+U single point, 32 runs (spin-polarised): from 15 s (36 atoms, 30 k-points, light settings) to 2.3 min (36 atoms, 96 k-points) on 16 vCPUs, summing to 23 min.", "r²SCAN+U search for the lowest filling of the orbitals, 2 runs (18 atoms, spin-polarised, light settings): 52 s (18 k-points) and 9.7 min (15 k-points) on 4 vCPUs (Intel Xeon).", "r²SCAN+U relaxation, 6 runs (spin-polarised): from 26 s (18 atoms, 84 k-points, 6 steps) to 3.6 min (36 atoms, 56 k-points, 5 steps) on 16 vCPUs (Intel Xeon), summing to 8.4 min.", "r²SCAN+U single point with band energies, 2 runs (18 atoms, 192 k-points, spin-polarised): 24 s (bands at 16 k-points) and 67 s (bands at 79 k-points) on 16 vCPUs (Intel Xeon).", "Together these used 11 vCPU-hours."]}}